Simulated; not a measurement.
{"formula": "C8H14ClGaN6S2", "space_group": "P-1", "property": "refractive index and optical absorption", "method": {"name": "r²SCAN+rVV10 by independent particles, moved to HSE06's gap, without excitons, local fields, phonons or spin–orbit coupling", "program": "dft", "known_error": "In our tests on three crystals of molecules or rare-gas atoms the refractive index was 6 to 9% too high, partly because their relaxed cells are denser than the measured ones."}, "notes": ["Local fields, which are strong in a molecule or a molecular ion, would lower the index most along its bonds, and can halve the birefringence.", "The onsets rest on HSE06's gap, which is too narrow in such crystals, and leave out excitons, which lower a real edge and so take back much of that error, or reverse it. In our two tests, that gap lay 0.3 and 0.4 eV above the measured edge of absorption.", "Coordinates of k are in the reciprocal axes of the conventional cell."], "caution": "The crystal's structure or ground state is in some doubt; see the notes after the results.", "structure": {"cell": {"a": 7.432, "b": 8.3, "c": 12.78, "alpha": 71.93, "beta": 87.4, "gamma": 63.33}, "sites": [["Ga", "2i", 0.0586, 0.1718, 0.1995], ["C", "2i", 0.0292, 0.8267, 0.2345], ["C", "2i", 0.0585, 0.3017, 0.7665], ["C", "2i", 0.2068, 0.7694, 0.3089], ["C", "2i", 0.2396, 0.7585, 0.9803], ["C", "2i", 0.237, 0.1644, 0.5373], ["C", "2i", 0.3285, 0.5693, 0.3809], ["C", "2i", 0.4687, 0.0165, 0.3213], ["C", "2i", 0.4913, 0.7768, 0.0878], ["N", "2i", 0.0433, 1.0002, 0.8347], ["N", "2i", 0.1962, 0.9326, 0.913], ["N", "2i", 0.2557, 0.9044, 0.3017], ["N", "2i", 0.3672, 0.9997, 0.6288], ["N", "2i", 0.3829, 0.6809, 0.0655], ["N", "2i", 0.4246, 0.8716, 0.357], ["H", "2i", 0.0151, 0.561, 0.2983], ["H", "2i", 0.0483, 0.325, 0.8468], ["H", "2i", 0.123, 0.1344, 0.509], ["H", "2i", 0.1629, 0.2917, 0.5626], ["H", "2i", 0.2199, 0.2324, 0.7572], ["H", "2i", 0.2653, 0.5416, 0.4598], ["H", "2i", 0.3238, 0.1934, 0.4693], ["H", "2i", 0.3288, 0.8921, 0.6574], ["H", "2i", 0.3307, 0.4693, 0.3414], ["H", "2i", 0.3847, 0.9179, 0.0907], ["H", "2i", 0.4176, 0.3101, 0.8326], ["H", "2i", 0.4258, 0.5439, 0.1117], ["H", "2i", 0.41, 0.2062, 0.9762], ["H", "2i", 0.4825, 0.543, 0.399], ["S", "2i", 0.1228, 0.6208, 0.97], ["S", "2i", 0.3332, 0.229, 0.2114], ["Cl", "2i", 0.1532, 0.7201, 0.6782]], "relaxed_in": "r²SCAN+rVV10", "starting_structure": "a measured one from the Crystallography Open Database"}, "values": {"refractive_index_at_long_wavelengths": 1.97, "electronic_permittivity": 3.88, "refractive_index_at_589_nm": 2.3, "refractive_index_at_589_nm_by_polarisation": {"at 39° from c": 1.67, "at 26° from b": 2.07, "at 40° from a": 2.95}, "birefringence_at_long_wavelengths": 0.617, "birefringence_at_589_nm": 1.276, "abbe_number": null, "onset_of_direct_absorption_at_1_per_μm_eV": 2.32, "onset_above_band_gap_eV": 0.05, "onset_of_direct_absorption_at_10_per_μm_eV": 2.36, "direct_absorption_at_589_nm_per_μm": 0, "efficiency_of_an_ideal_solar_cell_0.5_μm_thick_by_direct_absorption_percent": 14.2}, "ground_state": {"method": "r²SCAN+rVV10", "program": "dft", "energy_above_hull_meV_per_atom": 221, "magnetic_order": "none"}, "notes_on_the_results": {"notes": ["Every transition is moved up by 0.67 eV, which makes the least direct gap 2.32 eV, as in HSE06. The band gap in HSE06 is 2.27 eV, and without phonons nothing is absorbed between the two.", "The transition across r²SCAN+rVV10's least direct gap, at the zone-boundary point k = (0, 0.5, 0), is weak: its Kane energy 2|p|²/m is 0.70 eV, as a mean over polarisations. The first transition at that point whose mean Kane energy is 1 eV or more lies 2.80 eV higher. But absorption is strong just above that gap, so the transition across the least direct gap doesn't describe the edge.", "Some polarisation reaches 1 per μm at 2.32 eV, and each has done so by 3.30 eV. But they don't all reach it at once until 3.68 eV.", "Up to 9 eV, the mean ε₂, smoothed by 0.1 eV, has 6 peaks, of which the lowest in energy and the most prominent are 4.3 at 2.6 eV, 1.6 at 4.0 eV, 1.9 at 5.0 eV and 3.4 at 6.5 eV.", "The mean index doesn't rise from 656 nm to 486, where it is 2.17 and 2.15, so it has no Abbe number.", "Sunlight (AM1.5G) offers 9.4 mA/cm² above the band gap of 2.27 eV, of which a film 500 nm thick on a mirror, with no reflection at its front, absorbs 7.8 by direct transitions. With only the radiative loss of a perfect absorber with that gap, a film's efficiency would be 14.2%.", "The remaining notes are on the crystal's structure and ground state.", "Its volume ends 5% smaller than in the measured structure from which it began. The calculation leaves out thermal and zero-point expansion.", "In our tests on crystals of molecules, so narrow a gap in r²SCAN+rVV10 was typically 25 to 40% narrower than HSE06's, which may itself be too narrow."]}, "run_times": {"this_property": ["HSE06 single point with band energies (64 atoms, 18 k-points, bands at 8 k-points): 1.8 min on 32 vCPUs (Intel Xeon).", "r²SCAN+rVV10 single point with independent-particle optics (64 atoms, 32 k-points, 266 bands, k·p interpolation between the k-points): 69 s on 16 vCPUs (Intel Xeon).", "r²SCAN+rVV10 single point with independent-particle optics (64 atoms, 32 k-points, 1 k-point for the optics, 84 empty bands): 52 s on 16 vCPUs (Intel Xeon).", "Together these used 89 vCPU-minutes."]}}